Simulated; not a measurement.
{"formula": "Sc3In", "space_group": "P6_3/mmc", "property": "sound speeds, the Debye temperature, and rough estimates of the thermal conductivity", "method": {"name": "Christoffel's equation for sound, starting from the crystal as relaxed in PBE", "program": "dft", "run_in": "PBE", "by_quantity": ["Debye temperature, longitudinal speed of sound, transverse speed of sound: PBE, from the elastic constants"], "in_general": "The elastic constants, from strained cells in the ground state's own method, give the speeds and the Debye temperature. Cahill's model gives the conductivity of a glass, and Slack's formula a rough one for the crystal, with no scattering calculated and the anharmonicity guessed from Poisson's ratio. In our test on 51 measured crystals, with r²SCAN's elastic constants, Slack's was typically off by a factor of 2.6, either way. The ground state's own program gives the stresses. Our own scripts fit the elastic constants to them, and apply the published formulas."}, "structure": {"cell": {"a": 6.421, "c": 5.218}, "sites": [["Sc", "6h", 0.8315, 0.663, 0.25], ["In", "2c", "1/3", "2/3", 0.25]], "relaxed_in": "PBE", "starting_structure": "a measured one from the Crystallography Open Database"}, "values": {"longitudinal_sound_speed_of_a_polycrystal_in_km/s": 5.1, "shear_sound_speed_of_a_polycrystal_in_km/s": 2.96, "Debye_mean_of_the_sound_speeds_in_km/s": 3.29, "highest_sound_speed_in_any_direction_in_km/s": 5.19, "lowest_sound_speed_in_any_direction_in_km/s": 2.82, "acoustic_impedance_of_a_polycrystal_in_MRayl": 22.7, "Debye_temperature_from_the_elastic_constants_in_K": 343, "least_lattice_thermal_conductivity_at_300_K_by_Cahill's_model_in_W/(m_K)": 0.69, "lattice_thermal_conductivity_at_300_K_by_Slack's_formula_in_W/(m_K)": null}, "notes_on_the_results": {"notes": ["Sound, from the elastic constants by the DFT code's PBE: in a polycrystal 5.10 km/s lengthwise and 2.96 in shear, from a bulk modulus of 63.5 GPa, a shear modulus of 39.1 GPa and a density of 4.45 g/cm³. Its acoustic impedance is 22.7 MRayl.", "The three waves' speeds in km/s are 5.01, 3.08 and 2.82 along a; 5.18, 3.08 and 3.08 along c. Over all directions they range from 2.82 to 5.19.", "Debye temperature: 343 K, from a mean speed of 3.29 km/s, which is over the single crystal's directions and weights the slowest waves most.", "Cahill's model gives 0.69 W/(m K) at 300 K for the conductivity that its lattice would have as a glass, which is roughly the least that it could have.", "In PBE it is a metal, whose electrons carry and scatter heat, so Slack's estimate is left out."]}, "run_times": {"this_calculation": ["PBE relaxation in a fixed cell for the elastic constants, 5 runs (8 atoms, 1,573 k-points, spin-polarised): from 27 s to 2.5 min (both of those: 3 steps) on 16 vCPUs, summing to 6.3 min."]}}